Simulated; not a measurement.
{"formula": "Sc4MoRu5", "space_group": "P4/mmm", "property": "relaxed structure and formation energy", "method": {"name": "r²SCAN", "program": "dft", "known_error": "On alloys and other crystals with few anions or none in our tests, it missed measured formation enthalpies by 0.05 eV per atom and volumes by 1.5% on average. Its competing phases and elements may have used any of our builds. Put on one zero, their energies agreed within 0.13 meV per atom in nine of ten, but about one magnetic run in fifty ended in another state."}, "notes": ["A learned potential took the relaxation's first steps, and DFT finished it. No distortion of lower symmetry was looked for, except any that an order of spins or orbitals brings, so the crystal may be unstable against one.", "The hull is built from a list of measured and predicted phases of these elements, in the same method. Most of those were relaxed by a learned potential and then loosely by DFT, which in a few left the potential's cell as it was.", "In our tests the cohesive energies of 22 transition metals missed by 0.4 eV per atom on average, and a compound carries its elements' errors in proportion.", "The states at the Fermi level are averaged over about 0.1 eV.", "A label such as Sc1 counts that element's sites, in the structure's order.", "The formation energy is relative to hcp Sc (ferromagnetic in r²SCAN, unlike the real metal; the moments lower that metal by about 40 meV per Sc atom), bcc Mo and hcp Ru.", "Our list of phases has no other structure of this formula, so none was compared."], "structure": {"cell": {"a": 3.155, "c": 16.035}, "sites": [["Sc", "2g", 0, 0, 0.2023], ["Sc", "2g", 0, 0, 0.4001], ["Mo", "1a", 0, 0, 0], ["Ru", "1d", 0.5, 0.5, 0.5], ["Ru", "2h", 0.5, 0.5, 0.0915], ["Ru", "2h", 0.5, 0.5, 0.2968]], "relaxed_in": "r²SCAN", "before_relaxation": {"source": "a calculated one from the Alexandria database", "space_group": "P4/mmm", "cell": {"a": 3.172, "c": 16.114}, "sites": [["Sc", "2g", 0, 0, 0.2028], ["Sc", "2g", 0, 0, 0.4], ["Mo", "1a", 0, 0, 0], ["Ru", "1d", 0.5, 0.5, 0.5], ["Ru", "2h", 0.5, 0.5, 0.0922], ["Ru", "2h", 0.5, 0.5, 0.2969]]}}, "values": {"formation_energy_eV_per_atom": -0.468, "energy_above_hull_meV_per_atom": 58, "cohesive_energy_eV_per_atom": 5.79, "band_gap_eV": 0.0, "states_at_fermi_level_per_eV_per_atom": 0.54, "unenhanced_sommerfeld_coefficient_mJ_per_K2_per_mol_of_atoms": 1.26, "density_g_per_cm3": 8.13, "volume_Å3_per_atom": 15.96, "magnetic_order": "none", "dimensions_of_bonding": 3, "is_polar": false, "nearest_neighbours_Å": {"Mo–Ru": 2.67, "Sc–Ru": 2.7}, "neighbours": {"Sc1": "8 Ru (4 at 2.70 and 4 at 2.85 Å), 5 Sc (4 at 3.15 and 1 at 3.17 Å) and 1 Mo at 3.24 Å", "Sc2": "8 Ru (4 at 2.75 and 4 at 2.78 Å) and 6 Sc (4 at 3.15, 1 at 3.17 and 1 at 3.20 Å)", "Mo": "8 Ru at 2.67 Å, 4 Mo at 3.15 Å and 2 Sc at 3.24 Å", "Ru1": "8 Sc at 2.75 Å and 4 Ru at 3.15 Å", "Ru2": "4 Mo at 2.67 Å, 4 Sc at 2.85 Å and 5 Ru (1 at 2.93 and 4 at 3.15 Å)", "Ru3": "8 Sc (4 at 2.70 and 4 at 2.78 Å) and 4 Ru at 3.15 Å"}, "lowest_mixture_of_other_formulas": [{"formula": "Sc5MoRu6", "space_group": "Immm", "share_of_atoms": 0.6, "formation_energy_eV_per_atom": -0.539, "structure_is_from": "Alexandria"}, {"formula": "Sc3MoRu4", "space_group": "R-3m", "share_of_atoms": 0.4, "formation_energy_eV_per_atom": -0.508, "structure_is_by_analogy": true}], "energy_above_that_mixture_meV_per_atom": 58}, "notes_on_the_results": {"notes": ["No lower state came from starting with parallel or opposed spins."]}, "run_times": {"relaxation_and_ground_state": ["The learned potential PET-MAD, first guess at the structure, which DFT may not use (10 atoms): 11 s on 4 vCPUs (AMD EPYC).", "r²SCAN single point, 6 runs (10 atoms): from 8 s (256 k-points, light settings) to 22 s (256 k-points, spin-polarised, light settings) on 4 vCPUs (AMD EPYC), summing to 87 s.", "r²SCAN single point, 4 runs (20 atoms, 128 k-points, spin-polarised, light settings): 12 to 16 s each on 16 vCPUs (AMD EPYC), summing to 54 s.", "r²SCAN relaxation, 2 runs (10 atoms): 7 s (288 k-points, 5 steps) and 12 s (576 k-points, 4 steps) on 16 vCPUs (AMD EPYC).", "r²SCAN single point with band energies (10 atoms, 324 k-points, bands at 162 k-points): 8 s on 16 vCPUs (AMD EPYC).", "Together these used 28 vCPU-minutes."]}}